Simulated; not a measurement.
{"material": "amorphous Be₀.₉Ti₀.₁O₁.₁ on 4H-SiC", "family": "amorphous insulators on GaN and silicon carbide", "design": {"channel": "4H-SiC", "host": "Be", "guest": "Ti", "share": 0.1, "nitrogen": 0}, "what": "one cell of amorphous Be₀.₉Ti₀.₁O₁.₁", "formula": "Be61Ti7O75", "method": "Quenched from the melt with the learned potential PET-MAD, which also gave the vibrations, and relaxed with its cell in r²SCAN (our DFT code). The gap with vibrations is from one snapshot, so its difference from the gap at rest is noisy. A gap is at Γ. It passes over one filled level for every 20 anions, and up to as many empty ones that are spread over fewer than ten atoms. The optical permittivity is from r²SCAN in VASP.", "check_against_measurements": {"summary": "Barriers for holes were compared with 18 photoemission values from three groups, mostly of simple oxides on GaN. A change of insulator within one group's values was 0.63 eV off, against 1.03 eV for predicting no change, but among the metal oxides alone it was hardly better than predicting no change. Barriers for electrons failed the same check (1.6 eV off, no better than no change), and oxynitrides, the interface's own dipole and the other properties are unchecked.", "properties": {"barrier for holes": {"bar": "missed, with an error in a change of 0.63 eV, where 0.5 was allowed and predicting no change gives 1.03", "least_change_taken_as_resolved": "0.65 eV"}}, "failed": {"barrier for electrons": "an error in a change of 1.63 eV, against a bar of 0.50 and 1.60 for predicting no change"}}, "known_limit": "Against 12 measured cases on GaN and SiC, ten of this method's conduction edges were within about 0.8 eV, as often high as low. MgO's was about 3 eV too low, and that of an oxide of Al and Ti 1.5 eV too high. So a change in the barrier for electrons between insulators was no better than predicting none.", "caveats": ["By our own rule, a cell is partly crystallised if its cations' strongest Bragg peak is over half a perfect crystal's. Glassy ones have 0.15 to 0.4 of it, and some lie between.", "The hybrid's gaps of these glasses can miss those of real films by about 2 eV either way. Silica's is 9.9 eV against a measured 8.9 (Afanas'ev and Stesmans, 2000), and MgO's barriers on GaN are 2.3 eV for holes and 0.1 for electrons, against a measured 1.2 and 2.8 (Supardan and colleagues, 2019)."], "quench_ps": 15.6, "partly_crystallised": false, "density_g_cm3": 2.497, "optical_permittivity_zz": 2.976, "gap_ev": {"r2scan": 3.75, "hse06": 5.077, "dielectric_dependent_pbe0": 6.763, "dielectric_dependent_pbe0_with_vibrations": 6.593}, "cations": {"Be": {"anions_around": 3.443, "median_bond_angstrom": 1.579}, "Ti": {"anions_around": 5.143, "median_bond_angstrom": 1.917}}, "largest_force_left_ev_angstrom": 0.016, "structure_from_learned_potential": {"lattice_angstrom": [[11.172, 0.0, 0.0], [0.0, 11.172, 0.0], [0.0, 0.0, 11.172]], "sites_fractional": [["O", 0.9976, 0.5415, 0.1325], ["O", 0.0763, 0.9157, 0.005], ["O", 0.0583, 0.9626, 0.3647], ["Be", 0.1028, 0.1563, 0.1519], ["O", 0.6838, 0.5054, 0.4759], ["O", 0.2246, 0.8772, 0.7454], ["Be", 0.3964, 0.6654, 0.5582], ["Ti", 0.1312, 0.6351, 0.1753], ["O", 0.9637, 0.15, 0.1388], ["O", 0.3172, 0.3254, 0.6569], ["O", 0.2266, 0.4814, 0.8298], ["O", 0.8769, 0.5626, 0.3429], ["Be", 0.0148, 0.5627, 0.6382], ["Be", 0.6639, 0.218, 0.0428], ["Be", 0.0034, 0.5231, 0.9972], ["O", 0.1064, 0.2516, 0.2865], ["O", 0.3247, 0.3618, 0.2705], ["Be", 0.3409, 0.0389, 0.4633], ["O", 0.4658, 0.5069, 0.0644], ["Ti", 0.7118, 0.5809, 0.3243], ["Be", 0.8594, 0.0654, 0.1206], ["Be", 0.2788, 0.4716, 0.3428], ["Be", 0.9645, 0.5989, 0.4483], ["O", 0.4446, 0.8276, 0.229], ["Be", 0.1911, 0.6088, 0.923], ["Be", 0.5701, 0.0101, 0.5137], ["Be", 0.4553, 0.1561, 0.1715], ["O", 0.8911, 0.3586, 0.5292], ["Be", 0.9839, 0.6775, 0.8132], ["O", 0.2947, 0.0987, 0.7037], ["Be", 0.2418, 0.2437, 0.5639], ["Be", 0.7601, 0.7472, 0.7084], ["O", 0.0733, 0.5177, 0.5145], ["O", 0.6717, 0.5748, 0.9374], ["Ti", 0.7762, 0.4667, 0.6101], ["O", 0.0508, 0.6983, 0.6919], ["Be", 0.7209, 0.8536, 0.4103], ["O", 0.6808, 0.6127, 0.6941], ["Be", 0.047, 0.182, 0.7934], ["O", 0.484, 0.1994, 0.2982], ["Be", 0.8127, 0.7902, 0.904], ["O", 0.4753, 0.5392, 0.5623], ["O", 0.3086, 0.1742, 0.4601], ["Be", 0.192, 0.7382, 0.7108], ["Be", 0.007, 0.9601, 0.8924], ["O", 0.6467, 0.3239, 0.1348], ["O", 0.5883, 0.2134, 0.929], ["O", 0.6211, 0.8869, 0.4968], ["O", 0.2036, 0.5763, 0.3015], ["Be", 0.5897, 0.2148, 0.3831], ["O", 0.4557, 0.9393, 0.7919], ["O", 0.9186, 0.2298, 0.781], ["O", 0.8785, 0.3544, 0.2204], ["Be", 0.4579, 0.2513, 0.9564], ["O", 0.8473, 0.6846, 0.8153], ["Be", 0.9351, 0.0219, 0.3731], ["Be", 0.9146, 0.3696, 0.8036], ["O", 0.2907, 0.455, 0.4746], ["O", 0.5114, 0.1649, 0.7], ["Be", 0.7837, 0.8473, 0.1205], ["Be", 0.195, 0.014, 0.7448], ["Be", 0.9585, 0.2446, 0.2455], ["O", 0.4943, 0.748, 0.661], ["Be", 0.6066, 0.1537, 0.8075], ["Be", 0.3886, 0.2624, 0.3834], ["Be", 0.8314, 0.9526, 0.5548], ["Ti", 0.5099, 0.592, 0.9317], ["Be", 0.4214, 0.0339, 0.6869], ["O", 0.7269, 0.1035, 0.094], ["O", 0.2958, 0.9505, 0.3667], ["O", 0.1839, 0.041, 0.1729], ["Be", 0.892, 0.4933, 0.2147], ["O", 0.1063, 0.2648, 0.538], ["Be", 0.8284, 0.1422, 0.7258], ["O", 0.484, 0.7539, 0.9098], ["O", 0.491, 0.0352, 0.1216], ["O", 0.9329, 0.1652, 0.3833], ["Be", 0.103, 0.3052, 0.9699], ["Be", 0.494, 0.8327, 0.5423], ["O", 0.7986, 0.743, 0.0346], ["Be", 0.1931, 0.9596, 0.0626], ["Be", 0.3119, 0.5765, 0.7615], ["O", 0.0494, 0.6247, 0.917], ["O", 0.6748, 0.7428, 0.3275], ["O", 0.6199, 0.1331, 0.4929], ["O", 0.2654, 0.6929, 0.8357], ["O", 0.3742, 0.2749, 0.8589], ["O", 0.1425, 0.2776, 0.8343], ["O", 0.4383, 0.9833, 0.553], ["Be", 0.7506, 0.5722, 0.8146], ["Be", 0.273, 0.3456, 0.8041], ["O", 0.8276, 0.9424, 0.4133], ["Be", 0.6263, 0.0117, 0.1209], ["O", 0.4259, 0.2617, 0.09], ["O", 0.7506, 0.5485, 0.1664], ["Be", 0.5807, 0.8091, 0.2384], ["Be", 0.9452, 0.7436, 0.5813], ["O", 0.7222, 0.0819, 0.7895], ["O", 0.6571, 0.8841, 0.1544], ["Be", 0.7483, 0.3188, 0.2314], ["Be", 0.1798, 0.989, 0.302], ["Be", 0.7583, 0.9549, 0.8165], ["Ti", 0.798, 0.2223, 0.4954], ["Be", 0.541, 0.6086, 0.6724], ["O", 0.7132, 0.2669, 0.3536], ["O", 0.0187, 0.4374, 0.7073], ["Be", 0.5478, 0.4658, 0.4555], ["Be", 0.0363, 0.824, 0.3526], ["O", 0.2684, 0.6346, 0.625], ["O", 0.8862, 0.9318, 0.1486], ["Be", 0.3749, 0.8354, 0.3505], ["Be", 0.207, 0.5464, 0.5291], ["Be", 0.2091, 0.3074, 0.2068], ["Ti", 0.342, 0.8457, 0.8697], ["O", 0.8762, 0.9165, 0.8792], ["O", 0.5493, 0.4864, 0.308], ["O", 0.6965, 0.3036, 0.6114], ["Ti", 0.4944, 0.3934, 0.1743], ["O", 0.4545, 0.5481, 0.7872], ["Be", 0.0631, 0.2205, 0.4152], ["O", 0.8438, 0.0884, 0.5954], ["Be", 0.1003, 0.4184, 0.816], ["O", 0.0028, 0.4016, 0.9324], ["Be", 0.4161, 0.9198, 0.1269], ["O", 0.0015, 0.7381, 0.4511], ["O", 0.0685, 0.7893, 0.2146], ["O", 0.1657, 0.2681, 0.0815], ["O", 0.6847, 0.8369, 0.7998], ["O", 0.2299, 0.6164, 0.056], ["Be", 0.0306, 0.3802, 0.5692], ["O", 0.4922, 0.3277, 0.4873], ["O", 0.8869, 0.5968, 0.5805], ["Be", 0.7432, 0.6201, 0.0503], ["O", 0.8007, 0.4461, 0.7788], ["Be", 0.0084, 0.8768, 0.1204], ["Be", 0.3911, 0.4123, 0.5623], ["O", 0.316, 0.9071, 0.0233], ["O", 0.8415, 0.8299, 0.6208], ["Be", 0.5448, 0.8225, 0.781], ["Be", 0.5713, 0.2359, 0.5864], ["O", 0.4095, 0.7583, 0.4563], ["O", 0.0743, 0.0479, 0.8045], ["Be", 0.38, 0.2158, 0.7335]]}, "structure_after_r2scan": {"lattice_angstrom": [[11.221, -0.189, -0.168], [-0.189, 10.975, 0.141], [-0.168, 0.141, 11.267]], "sites_fractional": [["O", 0.9882, 0.5483, 0.1254], ["O", 0.0739, 0.9185, 0.0051], ["O", 0.059, 0.9687, 0.3619], ["Be", 0.1036, 0.1576, 0.1521], ["O", 0.6842, 0.508, 0.4782], ["O", 0.2277, 0.8779, 0.7461], ["Be", 0.3954, 0.6615, 0.5606], ["Ti", 0.1264, 0.6386, 0.1726], ["O", 0.9658, 0.1528, 0.1421], ["O", 0.3175, 0.3287, 0.6592], ["O", 0.2316, 0.4772, 0.8373], ["O", 0.8782, 0.5608, 0.3425], ["Be", 0.0185, 0.5617, 0.6379], ["Be", 0.662, 0.2202, 0.0437], ["Be", 0.0026, 0.5211, 0.9944], ["O", 0.1075, 0.2584, 0.2911], ["O", 0.328, 0.3661, 0.2726], ["Be", 0.3399, 0.0363, 0.4599], ["O", 0.468, 0.5109, 0.0647], ["Ti", 0.7126, 0.5802, 0.3254], ["Be", 0.8592, 0.0678, 0.121], ["Be", 0.2766, 0.4727, 0.3428], ["Be", 0.9661, 0.5978, 0.4484], ["O", 0.4437, 0.8232, 0.2299], ["Be", 0.1949, 0.6089, 0.927], ["Be", 0.5687, 0.0096, 0.514], ["Be", 0.4524, 0.1559, 0.1747], ["O", 0.8923, 0.3571, 0.5338], ["Be", 0.9872, 0.6772, 0.8096], ["O", 0.2887, 0.1024, 0.6866], ["Be", 0.2436, 0.2247, 0.5754], ["Be", 0.7607, 0.7484, 0.7081], ["O", 0.0741, 0.5165, 0.5169], ["O", 0.6758, 0.5706, 0.9353], ["Ti", 0.7757, 0.4647, 0.6137], ["O", 0.0539, 0.6985, 0.691], ["Be", 0.7179, 0.8538, 0.412], ["O", 0.6835, 0.6097, 0.6937], ["Be", 0.0451, 0.1792, 0.7897], ["O", 0.481, 0.2023, 0.3001], ["Be", 0.82, 0.7908, 0.9038], ["O", 0.4779, 0.5401, 0.5649], ["O", 0.3059, 0.1721, 0.4596], ["Be", 0.195, 0.7368, 0.7119], ["Be", 0.0069, 0.9616, 0.8895], ["O", 0.643, 0.324, 0.1347], ["O", 0.5848, 0.2134, 0.9299], ["O", 0.6183, 0.8873, 0.4937], ["O", 0.1914, 0.5687, 0.2977], ["Be", 0.594, 0.2078, 0.3758], ["O", 0.4564, 0.9441, 0.7886], ["O", 0.9181, 0.2261, 0.7817], ["O", 0.8784, 0.3547, 0.2173], ["Be", 0.4561, 0.2463, 0.9591], ["O", 0.8513, 0.6872, 0.8162], ["Be", 0.9361, 0.0244, 0.3737], ["Be", 0.9175, 0.3669, 0.8061], ["O", 0.2914, 0.462, 0.4735], ["O", 0.5081, 0.1697, 0.6976], ["Be", 0.7809, 0.8458, 0.1168], ["Be", 0.1919, 0.013, 0.7371], ["Be", 0.9618, 0.2483, 0.2458], ["O", 0.4953, 0.7481, 0.6617], ["Be", 0.6019, 0.1563, 0.8084], ["Be", 0.3897, 0.2642, 0.3874], ["Be", 0.831, 0.9524, 0.5544], ["Ti", 0.5152, 0.5924, 0.9307], ["Be", 0.4189, 0.037, 0.6802], ["O", 0.7277, 0.1064, 0.0961], ["O", 0.2966, 0.9473, 0.362], ["O", 0.1856, 0.0432, 0.1698], ["Be", 0.8886, 0.4969, 0.2138], ["O", 0.1076, 0.2588, 0.5451], ["Be", 0.8205, 0.1453, 0.7243], ["O", 0.4878, 0.7571, 0.9096], ["O", 0.4936, 0.0366, 0.1284], ["O", 0.9331, 0.1687, 0.3864], ["Be", 0.1028, 0.3023, 0.9722], ["Be", 0.4926, 0.8309, 0.5412], ["O", 0.8015, 0.7435, 0.0325], ["Be", 0.1942, 0.9614, 0.0609], ["Be", 0.3146, 0.5741, 0.7655], ["O", 0.0545, 0.6223, 0.9127], ["O", 0.6743, 0.7435, 0.3278], ["O", 0.6174, 0.1357, 0.4926], ["O", 0.2715, 0.6911, 0.8376], ["O", 0.3701, 0.2616, 0.8602], ["O", 0.1408, 0.2733, 0.8393], ["O", 0.4378, 0.9817, 0.552], ["Be", 0.7535, 0.5691, 0.8156], ["Be", 0.2717, 0.3397, 0.8086], ["O", 0.8261, 0.9457, 0.414], ["Be", 0.6264, 0.0105, 0.1197], ["O", 0.4223, 0.2613, 0.0897], ["O", 0.7461, 0.5493, 0.1686], ["Be", 0.5793, 0.8048, 0.2352], ["Be", 0.9438, 0.7425, 0.5778], ["O", 0.7143, 0.0854, 0.7893], ["O", 0.653, 0.8772, 0.1438], ["Be", 0.7485, 0.3181, 0.2276], ["Be", 0.1806, 0.9901, 0.2988], ["Be", 0.7539, 0.9578, 0.8174], ["Ti", 0.8003, 0.2219, 0.4936], ["Be", 0.5435, 0.6079, 0.6741], ["O", 0.7146, 0.268, 0.351], ["O", 0.0221, 0.4354, 0.7097], ["Be", 0.5465, 0.4691, 0.4576], ["Be", 0.0379, 0.8268, 0.3512], ["O", 0.2697, 0.6314, 0.6297], ["O", 0.8845, 0.9319, 0.1486], ["Be", 0.374, 0.8319, 0.3481], ["Be", 0.2076, 0.5449, 0.5316], ["Be", 0.2094, 0.3128, 0.2112], ["Ti", 0.3458, 0.848, 0.8712], ["O", 0.874, 0.9237, 0.878], ["O", 0.5504, 0.4873, 0.3091], ["O", 0.6995, 0.3015, 0.6126], ["Ti", 0.4934, 0.3934, 0.1763], ["O", 0.4567, 0.5463, 0.7888], ["Be", 0.0668, 0.2226, 0.4188], ["O", 0.839, 0.0874, 0.5984], ["Be", 0.1033, 0.4175, 0.8192], ["O", 0.0047, 0.3974, 0.9333], ["Be", 0.416, 0.9182, 0.1278], ["O", 0.0019, 0.7408, 0.451], ["O", 0.0704, 0.7945, 0.2162], ["O", 0.1667, 0.2741, 0.0862], ["O", 0.6842, 0.8364, 0.7926], ["O", 0.2286, 0.6207, 0.0604], ["Be", 0.0336, 0.3754, 0.5738], ["O", 0.4876, 0.3311, 0.4907], ["O", 0.8905, 0.5942, 0.5795], ["Be", 0.7449, 0.6174, 0.0495], ["O", 0.8055, 0.4446, 0.7818], ["Be", 0.0065, 0.8818, 0.1212], ["Be", 0.3892, 0.4133, 0.5627], ["O", 0.3159, 0.9096, 0.0222], ["O", 0.8418, 0.8261, 0.6166], ["Be", 0.544, 0.8248, 0.7776], ["Be", 0.5697, 0.2397, 0.5826], ["O", 0.4058, 0.7547, 0.4567], ["O", 0.0745, 0.0437, 0.7954], ["Be", 0.3819, 0.2204, 0.732]]}, "run_times": ["r²SCAN and HSE06 on the channel's crystal in our DFT code (8 atoms): 8 s on 16 vCPUs (Intel Xeon).", "melt, quench and vibrations of the glass with PET-MAD, 6 runs (143 atoms): 4,485 to 5,767 s each on 4 vCPUs (AMD EPYC).", "r²SCAN relaxation of the glass in our DFT code, 6 runs (143 atoms): 129 to 551 s each on 16 vCPUs (AMD EPYC, Intel Xeon).", "levels of the glass in our DFT code, once with HSE06 and twice with dielectric-dependent PBE0, 6 runs (143 atoms): 207 to 788 s each on 16 vCPUs (AMD EPYC, Intel Xeon).", "melt and quench of the insulator on the channel with PET-MAD, 10 runs (312 atoms): 1,276 to 2,235 s each on 16 vCPUs (AMD EPYC, Intel Xeon).", "r²SCAN relaxation of the stack in our DFT code, 10 runs (408 atoms): 140 to 283 s each on 16 vCPUs (AMD EPYC, Intel Xeon)."]}